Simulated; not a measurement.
{"formula": "C14H11CdClN4S", "space_group": "P-1", "property": "effective masses", "method": {"name": "r²SCAN+rVV10 without spin–orbit coupling or phonons, as the bare bands' conductivity masses, averaged over each edge's carriers at 300 K", "program": "The DFT code and BoltzTraP2 26.3.1"}, "notes": ["A carrier's mass is the harmonic mean over directions.", "The distance to the next band is the least at one k-point, among the states within 0.1 eV of the edge.", "A density-of-states mass gives the effective density of states at 300 K, and can lie under the conductivity mass where a band isn't parabolic.", "Coordinates of k are in the reciprocal axes of the conventional cell.", "The remaining notes are on the crystal's structure and ground state.", "The gap in r²SCAN+rVV10 is typically 20 to 30% too narrow, by our tests."], "caution": "Some of these results are doubtful; see the notes after them.", "values": {"electron_mass_mₑ": 9.1, "electron_masses_by_direction_mₑ": {"at 13° from c": 4.8, "at 11° from a": 11, "at 5° from the normal to the ac plane": 34}, "electron_density_of_states_mass_mₑ": 7.4, "effective_density_of_conduction_states_at_300_K_per_cm3": 5.1e+20, "conduction_bottom_at": "zone-boundary point k = (0, 0.5, 0)", "distance_to_the_next_conduction_band_eV": 0.01, "hole_mass_mₑ": 6.7, "hole_masses_by_direction_mₑ": {"at 17° from c": 4.2, "at 23° from the normal to the bc plane": 7.8, "at 20° from the normal to the ac plane": 12}, "hole_density_of_states_mass_mₑ": 5.0, "effective_density_of_valence_states_at_300_K_per_cm3": 2.8e+20, "valence_top_at": "zone-boundary point k = (0.5, −0.5, 0)", "distance_to_the_next_valence_band_eV": 0.01}, "structure": {"cell": {"a": 8.266, "b": 9.539, "c": 10.586, "alpha": 69.95, "beta": 66.72, "gamma": 87.59}, "sites": [["Cd", "2i", 0.2241, 0.117, 0.3883], ["C", "2i", 0.117, 0.0307, 0.1036], ["C", "2i", 0.1258, 0.3368, 0.8321], ["C", "2i", 0.1366, 0.4791, 0.7362], ["C", "2i", 0.1669, 0.1907, 0.0705], ["C", "2i", 0.1678, 0.3161, 0.9531], ["C", "2i", 0.1922, 0.6029, 0.7597], ["C", "2i", 0.2329, 0.5834, 0.8766], ["C", "2i", 0.2485, 0.3876, 0.1022], ["C", "2i", 0.3033, 0.4683, 0.175], ["C", "2i", 0.3477, 0.6237, 0.1239], ["C", "2i", 0.3537, 0.4402, 0.3828], ["C", "2i", 0.3746, 0.0306, 0.6585], ["C", "2i", 0.3943, 0.6855, 0.2071], ["C", "2i", 0.3967, 0.593, 0.34], ["N", "2i", 0.215, 0.2374, 0.1579], ["N", "2i", 0.2206, 0.4411, 0.975], ["N", "2i", 0.3088, 0.3794, 0.3037], ["N", "2i", 0.3179, 0.0889, 0.57], ["H", "2i", 0.0221, 1.0027, 0.8198], ["H", "2i", 0.0847, 0.239, 0.8177], ["H", "2i", 0.1023, 0.4986, 0.6433], ["H", "2i", 0.1386, 0.0098, 0.0036], ["H", "2i", 0.1947, 0.9592, 0.1574], ["H", "2i", 0.202, 0.716, 0.6842], ["H", "2i", 0.276, 0.6772, 0.8942], ["H", "2i", 0.3475, 0.6976, 0.0208], ["H", "2i", 0.3538, 0.3611, 0.4848], ["H", "2i", 0.4283, 0.8055, 0.1692], ["H", "2i", 0.429, 0.6386, 0.4088], ["S", "2i", 0.4506, 0.9517, 0.784], ["Cl", "2i", 0.1019, 0.8412, 0.464]], "relaxed_in": "r²SCAN+rVV10", "starting_structure": "a measured one from the Crystallography Open Database"}, "ground_state": {"method": "r²SCAN+rVV10", "program": "dft", "energy_above_hull_meV_per_atom": 223, "magnetic_order": "none"}, "notes_on_the_results": {"on_the_method": {"known_error": "We have no test on bands as narrow as its electrons' and holes', whose masses depend strongly on the functional, and whose real carriers often hop as small polarons."}}, "run_times": {"this_property": ["r²SCAN+rVV10 single point with band energies, 4 runs (64 atoms, 18 k-points): from 23 s (bands at 42 k-points) to 72 s (bands at 320 k-points) on 16 vCPUs (AMD EPYC), summing to 3.3 min.", "BoltzTraP2, band interpolation and Boltzmann transport (64 atoms, 6 bands, 292 irreducible k-points): 4 s on 4 vCPUs (Intel Xeon).", "Together these used 53 vCPU-minutes."]}}